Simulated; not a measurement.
{"formula": "PdZrTe2", "space_group": "P3m1", "property": "relaxed structure and formation energy", "method": {"name": "r²SCAN+rVV10", "program": "dft", "known_error": "On layered crystals in our tests, it missed measured formation enthalpies by 0.08 eV per atom and volumes by 1.9% on average. Its competing phases and elements may have used any of our builds. Put on one zero, their energies agreed within 0.13 meV per atom in nine of ten, but about one magnetic run in fifty ended in another state."}, "notes": ["A learned potential took the relaxation's first steps, and DFT finished it. No distortion of lower symmetry was looked for, except any that an order of spins or orbitals brings, so the crystal may be unstable against one.", "The values with spin–orbit coupling rest on a further run, with no atom moved. All the others leave it out.", "The hull is built from a list of measured and predicted phases of these elements, in the same method. Most of those were relaxed by a learned potential and then loosely by DFT, which in a few left the potential's cell as it was.", "In our tests the cohesive energies of 22 transition metals missed by 0.4 eV per atom on average, and a compound carries its elements' errors in proportion.", "A label such as Te1 counts that element's sites, in the structure's order.", "The formation energy is relative to fcc Pd (ferromagnetic in r²SCAN+rVV10, unlike the real metal; the moments lower that metal by about 10 meV per Pd atom), ω-Zr (lower in r²SCAN+rVV10 than its usual form) and trigonal Te.", "Without spin–orbit coupling, a narrow gap in r²SCAN+rVV10 of a compound of Sb, Te, Hg or Tl can be too wide as well as too narrow."], "caution": "Some of these results are doubtful; see the notes after them.", "values": {"formation_energy_eV_per_atom": -0.884, "energy_above_hull_meV_per_atom": 0, "cohesive_energy_eV_per_atom": 4.74, "band_gap_eV": 0.18, "gap_is_direct": false, "least_direct_gap_eV": 0.71, "density_g_per_cm3": 6.71, "volume_Å3_per_atom": 28.0, "magnetic_order": "none", "formation_energy_with_spin_orbit_eV_per_atom": -0.877, "band_gap_with_spin_orbit_eV": 0.14, "least_direct_gap_with_spin_orbit_eV": 0.68, "dimensions_of_bonding": 2, "is_polar": true, "nearest_neighbours_Å": {"Pd–Zr": 2.7, "Pd–Te": 2.71}, "neighbours": {"Pd": "3 Zr at 2.70 Å and 4 Te at 2.71 Å [PdTe₄ tetrahedron, angles 105 to 114°]", "Zr": "3 Pd at 2.70 Å and 6 Te (3 at 2.97 and 3 at 3.29 Å)", "Te1": "1 Pd at 2.71 Å and 3 Zr at 2.97 Å", "Te2": "3 Pd at 2.71 Å and 3 Zr at 3.29 Å"}, "lowest_mixture_of_other_formulas": [{"formula": "ZrTe2", "space_group": "P-3m1", "share_of_atoms": 0.625, "formation_energy_eV_per_atom": -1.057, "structure_is_from": "the Materials Project"}, {"formula": "Pd3Te2", "space_group": "R32", "share_of_atoms": 0.208, "formation_energy_eV_per_atom": -0.389, "structure_is_from": "OQMD"}, {"formula": "ZrPd3", "space_group": "P6_3/mmc", "share_of_atoms": 0.167, "formation_energy_eV_per_atom": -0.854, "structure_is_from": "the Materials Project"}], "energy_above_that_mixture_meV_per_atom": 0}, "structure": {"cell": {"a": 4.295, "c": 7.012}, "sites": [["Pd", "1a", 0, 0, 0], ["Zr", "1b", "1/3", "2/3", 0.1533], ["Te", "1a", 0, 0, 0.3862], ["Te", "1c", "2/3", "1/3", 0.8443]], "relaxed_in": "r²SCAN+rVV10", "before_relaxation": {"source": "a guess, made by putting other elements into another crystal's structure, and relaxing or resizing it with learned potentials", "space_group": "Cm", "cell": {"a": 7.543, "b": 4.354, "c": 7.175, "beta": 90.91}, "sites": [["Pd", "2a", 0, 0, 0], ["Zr", "2a", 0.3317, 0, 0.8514], ["Te", "2a", 0.6692, 0, 0.144], ["Te", "2a", 0.9958, 0, 0.6254]]}}, "notes_on_the_results": {"notes": ["With a gap as narrow as this crystal's, r²SCAN+rVV10 can put the wrong valley lowest, as it does in Ge.", "The crystal's relaxation began in space group Cm with 4 atoms in the primitive cell, and ended within 0.03 Å of the higher symmetry of space group P3m1.", "Through its 4 Te, Pd shares faces with 3 Zr, and corners with 6 Pd (Pd–Te–Pd 105°) and 3 Zr. Through its 6 Te, Zr shares faces with 3 Pd, edges with 6 Zr, and corners with 3 Pd.", "The strongest bonds, judged by their lengths, form layers, and the shortest contact between those is Te–Te at 4.06 Å.", "Learned potentials relaxed some other structures of this formula and put them higher, and DFT didn't calculate them, so one may still be lower.", "No moments survive from a start with parallel spins.", "The band gap is indirect, from Γ to M. The least direct gap lies at Γ."]}, "run_times": {"relaxation_and_ground_state": ["The learned potential PET-MAD, first guess at the structure, which DFT may not use (4 atoms): 12 s on 4 vCPUs (AMD EPYC).", "r²SCAN+rVV10 single point, 5 runs (4 atoms): from 7 s (96 k-points, light settings) to 15 s (400 k-points) on 4 vCPUs (AMD EPYC), summing to 56 s.", "r²SCAN+rVV10 relaxation (4 atoms, 160 k-points, 8 steps): 23 s on 4 vCPUs (AMD EPYC).", "r²SCAN+rVV10 relaxation (4 atoms, 384 k-points, 4 steps): 11 s on 16 vCPUs (AMD EPYC).", "r²SCAN+rVV10 single point with band energies, 2 runs (4 atoms, 180 k-points): 10 s (bands at 17 k-points) and 21 s (bands at 282 k-points) on 4 vCPUs (AMD EPYC).", "r²SCAN+rVV10+SOC single point with band energies (4 atoms, 96 k-points, bands at 11 k-points): 17 s on 4 vCPUs (AMD EPYC).", "Together these used 12 vCPU-minutes."]}}